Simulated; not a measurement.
{"formula": "NaAgCdF4", "space_group": "Imma", "property": "relaxed structure and formation energy", "method": {"name": "r²SCAN", "program": "dft", "known_error": "On oxides and halides in our tests, it missed measured formation enthalpies by 0.07 eV per atom and volumes by 1% on average. Its competing phases and elements may have used any of our builds. Put on one zero, their energies agreed within 0.13 meV per atom in nine of ten, but about one magnetic run in fifty ended in another state."}, "notes": ["The hull is built from a list of measured and predicted phases of these elements, in the same method. Most of those were relaxed by a learned potential and then loosely by DFT, which in a few left the potential's cell as it was.", "In our tests the cohesive energies of 22 transition metals missed by 0.4 eV per atom on average, and a compound carries its elements' errors in proportion.", "A label such as F1 counts that element's sites, in the structure's order.", "The formation energy is relative to bcc Na, fcc Ag, hcp Cd and F₂ molecules.", "Our list of phases has no other structure of this formula, so none was compared.", "r²SCAN puts Cu's and Ag's filled d levels too high, so such a compound's gap is typically 1 to 2 eV too narrow, and can close."], "structure": {"cell": {"a": 6.537, "b": 7.004, "c": 9.614}, "sites": [["Na", "4c", 0.25, 0.25, 0.25], ["Ag", "4e", 0, 0.25, 0.6527], ["Cd", "4a", 0, 0, 0], ["F", "8h", 0, 0.0311, 0.2266], ["F", "8i", 0.2199, 0.25, 0.0066]], "relaxed_in": "r²SCAN", "before_relaxation": {"source": "a calculated one from the Alexandria database", "space_group": "Imma", "cell": {"a": 6.726, "b": 7.027, "c": 9.926}, "sites": [["Na", "4c", 0.25, 0.25, 0.25], ["Ag", "4e", 0, 0.25, 0.6447], ["Cd", "4a", 0, 0, 0], ["F", "8h", 0, 0.0265, 0.2238], ["F", "8i", 0.221, 0.25, 0.0093]]}}, "values": {"formation_energy_eV_per_atom": -2.192, "energy_above_hull_meV_per_atom": 53, "cohesive_energy_eV_per_atom": 3.41, "band_gap_eV": 2.07, "gap_is_direct": false, "least_direct_gap_eV": 2.11, "density_g_per_cm3": 4.82, "volume_Å3_per_atom": 15.72, "magnetic_order": "none", "dimensions_of_bonding": 3, "is_polar": false, "nearest_neighbours_Å": {"Cd–F": 2.19, "Na–F": 2.25, "Ag–F": 2.28}, "neighbours": {"Na": "6 F (4 at 2.25 and 2 at 2.35 Å) [NaF₆ octahedron, angles 81 to 99°]", "Ag": "4 F (2 at 2.28 and 2 at 2.39 Å) [AgF₄ tetrahedron, angles 100 to 119°]", "Cd": "6 F (2 at 2.19 and 4 at 2.27 Å) [CdF₆ octahedron, angles 79 to 101°]", "F1": "1 Cd at 2.19 Å, 2 Na at 2.25 Å and 1 Ag at 2.28 Å", "F2": "2 Cd at 2.27 Å, 1 Na at 2.35 Å and 1 Ag at 2.39 Å"}, "shortest_distances_of_other_pairs_Å": {"Na–Na": 3.27, "Na–Cd": 3.39, "Cd–Cd": 3.5, "Ag–Ag": 3.77, "Ag–Cd": 3.77, "Na–Ag": 3.98}, "lowest_mixture_of_other_formulas": [{"formula": "NaAgF2", "space_group": "P6_3/mmc", "share_of_atoms": 0.571, "formation_energy_eV_per_atom": -2.056, "structure_is_by_analogy": true}, {"formula": "CdF2", "space_group": "Fm-3m", "share_of_atoms": 0.429, "formation_energy_eV_per_atom": -2.495, "structure_is_from": "the Materials Project"}], "energy_above_that_mixture_meV_per_atom": 53}, "notes_on_the_results": {"notes": ["DFT reaches this structure both by itself and after a learned potential has taken the relaxation's first steps. No distortion of lower symmetry was looked for, except any that an order of spins or orbitals brings, so the crystal may be unstable against one.", "Through its 6 F, Na shares edges with 2 Na and 4 Cd, and corners with 6 Ag. Through its 4 F, Ag shares corners with 6 Na and 6 Cd. Through its 6 F, Cd shares edges with 4 Na and 2 Cd, and corners with 6 Ag.", "No moments survive from a start with parallel spins.", "The band gap is indirect, from the zone-boundary point k = (0.5, 0, 0.5) to Γ. The least direct gap lies at Γ. Here k is in the reciprocal axes of the conventional cell."]}, "run_times": {"relaxation_and_ground_state": ["The learned potential PET-MAD, first guess at the structure, which DFT may not use (14 atoms): 18 s on 4 vCPUs (AMD EPYC).", "r²SCAN single point, 3 runs (14 atoms): from 16 s (192 k-points) to 31 s (48 k-points, spin-polarised) on 4 vCPUs (Intel Xeon), summing to 75 s.", "r²SCAN relaxation, 2 runs (14 atoms): 20 s (3×3×3 k-mesh, 5 steps) and 36 s (48 k-points, 8 steps) on 4 vCPUs (Intel Xeon).", "r²SCAN single point with band energies (14 atoms, 48 k-points, bands at 72 k-points): 13 s on 16 vCPUs (Intel Xeon).", "r²SCAN single point with band energies (14 atoms, 48 k-points, bands at 19 k-points): 11 s on 4 vCPUs (Intel Xeon).", "Together these used 14 vCPU-minutes."]}}